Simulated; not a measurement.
{"series": "Interstitial Zn at the dislocations of AlP", "what_changes": "the dislocation", "about": "These values are gathered from the members' own records, and the series may have further members that aren't given here. A pair of members is compared in the methods that have both. The methods disagree on it if two put it in opposite orders, each by more than any stated margin, and it's otherwise too close to tell if one is within that margin. Signs are counted likewise. A percentage is null where the mean size is within the margin. Agreement between methods doesn't show that they're right.", "quantities": [{"quantity": "the binding energy at the best place found, with the Fermi level at mid-gap unless a note says otherwise, in eV (positive for attraction)", "methods_and_checks": ["Plane-wave PAW DFT, on periodic arrays of dislocations 1 to 4 nm apart. r²SCAN relaxed the structures, and the other methods are single points. This kind of calculation missed its small check against measurements. In Si, r²SCAN binds neutral O 44% and neutral B 90% more strongly than measured, and neutral Au 53% more weakly, though measurements average over sites. A weaker check of sites, mostly against images of nitride alloys, passed with 9 of 10: in eight cases in GaN, AlN and diamond (four from one experiment) r²SCAN puts the solute on the observed side of the core, as its size alone would, and in GaN it picks the dislocation that gathers more Al, but not the one that gathers more Mg. Binding energies in other hosts, and the charge levels, are unchecked."], "members": [{"member": "30° Shockley partial (Al core)", "note": "Its charge is +2 at the core and +2 in the perfect crystal. Its Fermi level is 55% of the way up the gap. In HSE06 the clean cell would itself take up charge at that Fermi level, so the neutral line isn't the true reference there. Its record lists other doubts.", "r²SCAN": 1.16, "HSE06": 1.22, "dielectric-dependent r²SCAN hybrid": 1.15}, {"member": "30° Shockley partial (P core)", "note": "Its charge is 0 at the core and +2 in the perfect crystal. In r²SCAN the clean cell would itself take up charge at that Fermi level, so the neutral line isn't the true reference there.", "r²SCAN": 2.15, "HSE06": 1.89, "dielectric-dependent r²SCAN hybrid": 2.1}], "agreement": {"margin": 0.03, "all methods": {"on_each_member's_sign": {"agree": 2, "disagree": 0}, "on_each_pair's_order": {"agree": 1, "disagree": 0}}, "HSE06 against r²SCAN": {"on_each_member's_sign": {"agree": 2, "disagree": 0}, "on_each_pair's_order": {"agree": 1, "disagree": 0}, "mean_difference": -0.1, "mean_absolute_difference_as_percent_of_the_mean_size": 9.7, "mean_absolute_difference_in_changes_between_members_as_percent_of_their_mean_size": 32.3}, "dielectric-dependent r²SCAN hybrid against r²SCAN": {"on_each_member's_sign": {"agree": 2, "disagree": 0}, "on_each_pair's_order": {"agree": 1, "disagree": 0}, "mean_difference": -0.03, "mean_absolute_difference_as_percent_of_the_mean_size": 1.8, "mean_absolute_difference_in_changes_between_members_as_percent_of_their_mean_size": 4.0}}}]}